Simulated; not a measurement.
{"property": "how strain changes a point defect's energies", "host": "zinc-blende ZnSe", "formula": "ZnSe", "defect": "Ni on a site of Zn", "symbol": "Ni_Zn", "method": "Plane-wave PAW DFT, in a supercell of 256 sites with one k-point away from Γ, Gaussian smearing of 0.01 eV and no symmetry, at 0 K and without vibrations, dispersion or spin–orbit coupling. Each charge starts from its own lowest site, structure and spin, which a search of many sites, rebonded shapes and random moves had found in r²SCAN and HSE06, without strain. HSE06 relaxed the atoms to 0.005 eV/Å without strain, and to 0.01 at each strain of the series. DD-r²SCAN and r²SCAN each moved the atoms again, without strain. Each method has its own lattice and elastic constants, and its cutoff's middle is 390 eV in HSE06, 570 eV in DD-r²SCAN and 570 eV in r²SCAN. DD-r²SCAN is a dielectric-dependent global hybrid on r²SCAN, whose 15.6% of exact exchange is the inverse of r²SCAN's optical permittivity. G₀W₀ gives only the slope of the host's gap, on r²SCAN's orbitals and lattice and among 6×6×6 k-points. Each relaxed cell was searched for lower electronic states, with an open shell's net spin held. A strained one starts from the unstrained structure and magnetic order, so another form may come lower under strain. Dipoles come from the stress less the perfect supercell's, averaged over the defect's own symmetry. Charged formation energies have Kumagai and Oba's correction, with r²SCAN's static permittivity and its slope in the strain. Their dipoles take the band edge's own slope, in place of the program's estimated offset.", "known_error": "Against measurements, and as a share of their mean size, HSE06 missed the volumes of 12 dopants in Si, Ge, GaAs and diamond by 20% on average, the pressure shifts of 16 levels in Si, Ge, GaAs and InP by 19%, and the traceless dipoles of 6 defects in Si and diamond by 26%, with every clear sign right. Most of those levels' shifts are largely the band's own. No other host was checked, and so no oxide or nitride.", "definitions": "Strain and stress are positive in tension. The conventional cell's a lies along x and its b in the plane of x and y, and tensors are listed as xx, yy, zz, yz, xz and xy. The elastic dipole is minus the formation energy's slope in the strain, with the atoms' chemical potentials fixed. The relaxation volume is that energy's slope in the pressure, where 1 Å³ is 6.24 meV/GPa. It's the crystal's change of volume at a fixed number of sites. An atom's listed neighbours are only its nearest, and may leave out bonds that are over about a tenth longer. A charged defect's values depend on where its electrons go, and have the Fermi level tied to the valence band's top unless they name the conduction band. Where a strain splits either edge, dipoles and slopes take its mean, while the series takes the highest valence state and the lowest conduction one. Under biaxial strain the crystal is a film on the named plane with a free face, and under uniaxial stress a bar along the named direction with free sides, both by linear elasticity. Slopes are for the printed orientation under each equivalent plane or direction. The series takes at each sign the one that lowers the energy most, as if the defect could turn. Each charge is oriented and turned by itself, so the difference of two charges' printed slopes needn't be a level's.", "notes": [], "host_crystal": {"space_group": "F-43m", "a_b_c_Å": {"HSE06": [5.701, 5.701, 5.701], "DD-r²SCAN": [5.664, 5.664, 5.664], "r²SCAN": [5.667, 5.667, 5.667]}, "volume_per_atom_Å3": {"HSE06": 23.16, "DD-r²SCAN": 22.71, "r²SCAN": 22.74}, "bulk_modulus_GPa": {"HSE06": 62, "DD-r²SCAN": 67, "r²SCAN": 65}, "elastic_constants_in_HSE06_GPa": {"C11": 87, "C12": 50, "C44": 40}, "band_gap_eV": {"HSE06": 2.34, "DD-r²SCAN": 2.82, "r²SCAN": 1.88}, "gap_under_pressure_meV_per_GPa": {"HSE06": 72.1, "DD-r²SCAN": 69.9, "r²SCAN": 65.7, "G₀W₀": 77.5}, "dipole_to_add_per_unit_charge_for_the_conduction_band_in_HSE06_eV": [4.5, 4.5, 4.5, 0.0, 0.0, 0.0]}, "states": [{"charge": 0, "net_spin_μB": 2, "structure_in_HSE06": {"point_group_within_0.04_Å": "3m", "in_words": "One Ni has 4 Se at 2.44 Å, and lies on a site of Zn, which in the perfect crystal has 4 neighbours at a mean 2.47 Å. The largest moments, in μB, are 1.65 on Ni.", "nearest_atoms_Å": ["Ni 0.00 0.00 0.00", "Se 1.46 1.46 1.30", "Se 1.46 -1.31 -1.46", "Se -1.31 1.46 -1.46", "Se -1.41 -1.41 1.41"]}, "Bader_charges_and_volumes_in_HSE06": "Ni +0.81 e and 14.7 Å³; the perfect host's Se -0.86 e and 31.6 Å³; the perfect host's Zn +0.86 e and 14.7 Å³", "elastic_dipole_eV": {"HSE06": [-0.8, -0.8, -0.8, -0.8, -0.8, 0.8], "DD-r²SCAN": [-0.7, -0.7, -0.7, -0.8, -0.8, 0.8], "r²SCAN": [-1.4, -1.4, -1.4, -1.0, -1.0, 1.0]}, "relaxation_volume_Å3": {"HSE06": -2.1, "DD-r²SCAN": -1.7, "r²SCAN": -3.3}, "slopes_of_the_formation_energy": {"meV_per_%_of_biaxial_strain": {"(0 0 1), (0 1 0), (1 0 0)": {"HSE06": 7, "DD-r²SCAN": 6, "r²SCAN": 11}}, "meV_per_%_of_strain_under_uniaxial_stress": {"[1 1 0], [1 0 -1], [0 1 -1]": {"HSE06": -5, "DD-r²SCAN": -5, "r²SCAN": -4}, "[1 -1 0], [0 1 1], [1 0 1]": {"HSE06": 12, "DD-r²SCAN": 11, "r²SCAN": 15}}}}, {"charge": -1, "net_spin_μB": 1, "structure_in_HSE06": {"point_group_within_0.04_Å": "3m", "in_words": "One Ni has 4 Se at 2.43 to 2.45 Å, and lies on a site of Zn, which in the perfect crystal has 4 neighbours at a mean 2.47 Å. The largest moments, in μB, are 0.96 on Ni.", "nearest_atoms_Å": ["Ni 0.00 0.00 0.00", "Se -1.37 -1.37 1.47", "Se 1.47 -1.37 -1.37", "Se -1.37 1.47 -1.37", "Se 1.42 1.41 1.42"]}, "Bader_charges_and_volumes_in_HSE06": "Ni +0.43 e and 15.9 Å³", "elastic_dipole_eV": {"HSE06": [-1.8, -1.8, -1.8, -0.5, -0.5, -0.5], "DD-r²SCAN": [-2.0, -2.0, -2.0, -0.6, -0.6, -0.6], "r²SCAN": [-2.5, -2.5, -2.5, -0.8, -0.8, -0.8]}, "relaxation_volume_Å3": {"HSE06": -4.7, "DD-r²SCAN": -4.8, "r²SCAN": -6.0}, "relaxation_volume_with_the_Fermi_level_at_the_conduction_band_Å3": {"HSE06": -16.2, "DD-r²SCAN": -16.0, "r²SCAN": -16.5}, "slopes_of_the_formation_energy": {"meV_per_%_of_biaxial_strain": {"(0 0 1), (0 1 0), (1 0 0)": {"HSE06": 15, "DD-r²SCAN": 17, "r²SCAN": 20}}, "meV_per_%_of_strain_under_uniaxial_stress": {"[1 1 0], [0 1 1], [1 0 1]": {"HSE06": 13, "DD-r²SCAN": 14, "r²SCAN": 18}, "[1 -1 0], [1 0 -1], [0 1 -1]": {"HSE06": 2, "DD-r²SCAN": 3, "r²SCAN": 3}}}}], "levels": [{"transition": "(0/-1)", "above_the_valence_band_eV": {"HSE06": 1.83, "DD-r²SCAN": 2.17, "r²SCAN": 1.51}, "growth_of_its_distance_from_the_valence_band_meV_per_GPa": {"HSE06": -16, "DD-r²SCAN": -20, "r²SCAN": -17}, "growth_of_its_distance_from_the_conduction_band_meV_per_GPa": {"HSE06": 88, "DD-r²SCAN": 90, "r²SCAN": 82}}], "agreement_of_the_methods": "Each of the defect's volumes and slopes has 3 methods. Of the 9 that aren't close to zero, they agree on every sign, and their range is a median 24% of the largest size. They agree on the order of the charges' volumes.", "series_in_HSE06": {"hydrostatic_pressure": {"volume_change_%": [-1.5, 0.0, 1.5], "pressure_GPa": [0.97, 0.0, -0.9], "band_gap_eV": [2.405, 2.338, 2.271], "charge_0": {"change_in_formation_energy_meV": [-13, 0, 12], "mean_distance_from_Ni_to_its_4_nearest_Se_Å": [2.43, 2.442, 2.454]}, "charge_-1": {"change_in_formation_energy_meV": [-28, 0, 26], "mean_distance_from_Ni_to_its_4_nearest_Se_Å": [2.42, 2.435, 2.449]}, "(0/-1)_above_the_valence_band_eV": [1.813, 1.829, 1.842]}, "biaxial_strain_on_(0 0 1)_unless_another_is_named": {"strain_%": [-2.0, -1.0, 0.0, 1.0, 2.0], "stress_GPa": [-1.68, -0.82, 0.0, 0.77, 1.49], "volume_change_per_unit_strain": 0.85, "band_gap_eV": [2.349, 2.346, 2.338, 2.247, 2.16], "rise_of_the_valence_top_beyond_its_mean_slope_meV": [60, 28, 0, 51, 98], "what_spin–orbit_coupling_would_add_to_that_rise_meV": [1, 0, 0, -23, -39], "charge_0": {"change_in_formation_energy_meV": [-28, -11, 0, -3, -10], "mean_distance_from_Ni_to_its_4_nearest_Se_Å": [2.426, 2.434, 2.442, 2.448, 2.455]}, "charge_-1": {"change_in_formation_energy_meV": [-100, -46, 0, -40, -96], "mean_distance_from_Ni_to_its_4_nearest_Se_Å": [2.419, 2.427, 2.435, 2.443, 2.45]}, "(0/-1)_above_the_valence_band_eV": [1.756, 1.793, 1.829, 1.792, 1.743]}, "uniaxial_stress_along_[1 1 0]_unless_another_is_named": {"strain_%": [-1.0, 0.0, 1.0], "stress_GPa": [-0.81, 0.0, 0.78], "volume_change_per_unit_strain": 0.43, "band_gap_eV": [2.31, 2.338, 2.292], "rise_of_the_valence_top_beyond_its_mean_slope_meV": [45, 0, 26], "what_spin–orbit_coupling_would_add_to_that_rise_meV": [-20, 0, -5], "charge_0": {"direction": ["[1 -1 0]", null, "[1 1 0]"], "change_in_formation_energy_meV": [-12, 0, -13], "mean_distance_from_Ni_to_its_4_nearest_Se_Å": [2.437, 2.442, 2.445]}, "charge_-1": {"direction": ["[1 1 0]", null, "[1 -1 0]"], "change_in_formation_energy_meV": [-60, 0, -24], "mean_distance_from_Ni_to_its_4_nearest_Se_Å": [2.43, 2.435, 2.439]}, "(0/-1)_above_the_valence_band_eV": [1.781, 1.829, 1.818]}}, "run_times": ["HSE06 relaxation and search for lower states of the perfect supercell, in the DFT code (256 atoms): 89 s on one H100.", "HSE06 relaxation and search for lower states, in the DFT code, 2 runs (256 atoms): 184 to 315 s each on one H100.", "HSE06 relaxations and searches for lower states under strain of the perfect supercell, in the DFT code, 4 runs (256 atoms): 170 to 328 s each on one H100.", "HSE06 relaxations and searches for lower states under strain, in the DFT code, 2 runs (256 atoms): 1,436 to 2,358 s each on one H100.", "DD-r²SCAN relaxation and search for lower states of the perfect supercell, in the DFT code (256 atoms): 177 s on one H200.", "DD-r²SCAN relaxation and search for lower states, in the DFT code, 2 runs (256 atoms): 404 to 563 s each on one H100.", "r²SCAN relaxation and search for lower states of the perfect supercell, in the DFT code (256 atoms): 510 s on 32 vCPUs (Intel Xeon).", "r²SCAN relaxation and search for lower states, in the DFT code, 2 runs (256 atoms): 2,244 to 4,432 s each on 32 vCPUs (AMD EPYC 9755)."]}